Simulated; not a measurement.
{"formula": "Sr2MnCl6", "space_group": "P2_1/c", "property": "Bader charges", "method": {"name": "r²SCAN+U+rVV10 (U = 1.7 eV on Mn), with Bader's analysis of the density", "program": "our DFT code", "known_error": "In our tests on over 100 crystals, our DFT code's and VASP's mean charges of an element differed by 0.01 e in the median, and by about 0.3 e at most, in perchlorates, where our DFT code's match a calculation with all the electrons."}, "notes": ["A Bader charge is not an oxidation state: in a salt it's usually smaller, and in an alloy it also counts how the atoms share the space.", "Our own script averages the atoms' charges, and gives any maximum of the density on a bond between two like atoms of a non-metal or metalloid to those atoms.", "The remaining notes are on the crystal's structure and ground state.", "In our tests on five chlorides and bromides, the gap in r²SCAN with a U was up to 1.5 eV too narrow.", "r²SCAN+U+rVV10 can choose the wrong magnetic order, or give one to a crystal that really has none."], "values": {"mean_charges_e": {"Sr": 1.65, "Mn": 1.43, "Cl": -0.79}, "mean_basin_volumes_Å3": {"Sr": 18.3, "Mn": 10.9, "Cl": 29.7}}, "structure": {"cell": {"a": 6.454, "b": 7.562, "c": 11.135, "beta": 123.82}, "sites": [["Sr", "4e", 0.2846, 0.1092, 0.7451], ["Mn", "2a", 0, 0, 0], ["Cl", "4e", 0.1395, 0.0307, 0.2562], ["Cl", "4e", 0.2144, 0.697, 0.0568], ["Cl", "4e", 0.3837, 0.1672, 0.0566]], "relaxed_in": "r²SCAN+U+rVV10 (U = 1.7 eV on Mn)", "starting_structure": "a calculated one from the Alexandria database"}, "ground_state": {"method": "r²SCAN+U+rVV10", "program": "our DFT code", "energy_above_hull_meV_per_atom": 3, "magnetic_order": "antiferromagnetic"}, "run_times": {"this_property": ["Our DFT code, r²SCAN+U+rVV10 single point with Bader charges (18 atoms, 96 k-points, spin-polarised): 44 s on 16 vCPUs (AMD EPYC)."]}}